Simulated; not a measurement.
{"property": "hyperfine couplings of a paramagnetic defect, as ESR and ENDOR would see them", "host": "bulk hexagonal BN", "formula": "BN", "defect": "a vacancy of N", "symbol": "v_N", "charge": 0, "spin_S": "1/2", "method": "Every coupling is calculated by DFT, and not measured, in the plane-wave PAW program VASP 6.6.1 (a patched build), with the tensors as in Szász, Hornos, Marsman and Gali (Phys. Rev. B 88, 075202). Each is under its method's name: the screened hybrid HSE06; DD-PBE0, an unscreened hybrid with a share of 1/ε∞ = 0.262 of exact exchange (with ε∞ from r²SCAN in our DFT code); the meta-GGA r²SCAN; or the GGA PBEsol. With less exact exchange a trapped carrier tends to spread further. The cell has 168 sites, on the measured lattice (Wyckoff, Crystal Structures, volume 1, 1963), with the Γ point alone, a cutoff of 400 eV and the PAW files B and N. The starting structure and the spin came from an earlier search over sites, shapes and spins, in r²SCAN and HSE06 in our DFT code. HSE06 relaxed it at that spin, aiming at forces under 0.05 eV/Å. Each method was then made self-consistent at that one structure and spin, from HSE06's orbitals. The contact term includes VASP's perturbative term for the core's polarisation at B and N, which VASP finds with a GGA's potential in every method. The calculation is scalar-relativistic, with no spin–orbit coupling, and so has no g shift and no orbital term. It has no vibrations either. Nuclear spins, moments and abundances are from EasySpin's table, after Stone (IAEA INDC(NDS)-0658 and 0650).", "lab_check": "For nuclei other than transition-metal guests' own, the method passed its check against 73 measured couplings of 45 centres: HSE06's median error in a coupling's size was 7%, with 65 within 30%. DD-PBE0's was 7%, r²SCAN's 10% and PBEsol's 19%. HSE06's median error in 16 measured quadrupole couplings' sizes was 8%, and 58 of 71 centres had the point group of their source's model. Signs weren't checked, and many of the measured values were read from abstracts or from others' tables. Another 8 measured centres have no finished calculation.", "known_error": "In tests in HSE06 on a few centres, the largest coupling of the atom with the most spin changed by up to 7% in a cell twice as large (5 centres, in SiC, AlN, Si₃N₄ and HfO₂), by up to 3% with a higher cutoff and finer grids (9 centres), and by under 1% when relaxed further (10). In the first two of those tests, weaker couplings changed by up to 11% and 6%. All of those were at the Γ point. For five more centres in smaller cells of InGaZnO₄, In₂O₃ and ZnO, three of them at a mean-value point, the higher cutoff and finer grids changed none by over 4%. In narrower gaps the spin reaches further, and the errors are larger: for Se⁺ in Si, in PBEsol, 512 sites on a mesh changed the nearest Si's coupling by about 20%, and a weaker one by over a factor of two. Each PAW file was tested on a few small radicals or free ions, against all-electron X2C in PySCF in the same functional, with the coupling's operator by our own code. Each isotope below has VASP's error in a for the worst test with s-like spin, and for the worst with pure p or d spin, whose a comes from polarisation alone, where there was such a test. Those errors are percentages of the all-electron HSE06 value, and a positive one lies on the side away from zero. With p or d spin, much of r²SCAN's and PBEsol's difference from HSE06 in a is this error in the core's treatment, so b and the atoms' spins compare the functionals more fairly. The field gradients weren't tested in that way. Quadrupole couplings of B, Zn, Ga, Ge and In may be somewhat off. Searching 61 defects again, with three times the random moves, found a lower state at 7 of their 183 stable charges (4%).", "definitions": "Couplings are for H = S·A·I, with the state's whole spin S, and include the sign of the isotope's magnetic moment. The isotropic part a is the contact term. The axial part b is half of the dipolar principal value of largest size, so an axial tensor has a + 2b along its axis and a − b across it. At g = 2, 28.0 MHz splits a line by 1 mT. Vzz is the electric field gradient's principal value of largest size, and η is |Vxx − Vyy|/|Vzz|. In the methods other than HSE06, b and Vzz are from the principal values whose axes lie nearest to HSE06's. An atom's spin is the net spin, in electrons, of all the space that is nearer to it than to any other atom, so a vacancy's is shared among its neighbours. The parts by angular momentum are those within its PAW sphere, which misses much of a diffuse orbital and can take in some of a neighbour's. Places are in Å from the defect's middle. They and the axes are in the Cartesian frame of the primitive cell below. A small v is a vacancy.", "structure_in_HSE06": {"in_words": "A 3-fold site of N is empty.", "atoms_as_element_x_y_z_spin": ["B 1.09 0.71 -0.11 0.18", "B -1.11 0.71 -0.11 0.18", "B -0.01 -1.40 0.26 0.37"]}, "spin_on_all_atoms_by_element": {"HSE06": {"B": 0.87, "N": 0.13}, "DD-PBE0": {"B": 0.87, "N": 0.13}, "r²SCAN": {"B": 0.88, "N": 0.12}, "PBEsol": {"B": 0.85, "N": 0.15}}, "isotopes": {"¹¹B": {"I": "3/2", "γ/2π_MHz/T": 13.663, "Q_barn": 0.04059, "natural_abundance_percent": 80.1, "tests_on_radicals": {"with s-like spin": {"all_electron_a_in_HSE06_MHz": 375, "VASP's_error_percent": {"HSE06": 1, "r²SCAN": 2, "PBEsol": 4}}, "with pure p spin": {"all_electron_a_in_HSE06_MHz": -22.0, "VASP's_error_percent": {"HSE06": 99, "r²SCAN": -81, "PBEsol": 5}}, "VASP's_error_in_b_in_HSE06_percent": 2}}, "¹⁴N": {"I": "1", "γ/2π_MHz/T": 3.078, "Q_barn": 0.02044, "natural_abundance_percent": 99.632, "tests_on_radicals": {"with s-like spin": {"all_electron_a_in_HSE06_MHz": 127, "VASP's_error_percent": {"HSE06": 2, "r²SCAN": 13, "PBEsol": 5}}, "with pure p spin": {"all_electron_a_in_HSE06_MHz": 26.2, "VASP's_error_percent": {"HSE06": 6, "r²SCAN": 67, "PBEsol": 22}}, "VASP's_error_in_b_in_HSE06_percent": 3}}}, "about_the_shells": "No symmetry was imposed on the runs. The approximate point group has those of the crystal's operations that keep the nearby atoms within 0.07 Å (0.2 Å in a flexible network, if its bonds match), and the main spins and their couplings within 15%, in HSE06 or on a mesh if one was run. Spins and tensors are averaged over it, since the supercell and its k-point often have less symmetry than the defect. Where they split like nuclei by more than that, the group found is too low. A shell is the nuclei of one element that lie about as far from the defect's middle and whose principal values match within about 5% of the largest, by symmetry or by chance. Its values are their mean, and its place, neighbours and axis are those of one of them. Only the defect's own atoms, those with the most spin and the most strongly coupled are given, and none that lies nearly as close to the defect's image in the next cell. The values are for one frozen structure, whose spin can be gathered on fewer atoms than ESR finds. A real centre that hops or tunnels between like distortions shows their average, and one on another of the host's sites may differ.", "approximate_point_group": "Cs", "shells": [{"nucleus": "¹¹B", "count": 1, "role": "the one with the most spin in HSE06", "place_Å": "-0.01 -1.41 0.26", "neighbours": "2 N at 1.44 Å", "spin_on_each_atom": {"HSE06": 0.368, "DD-PBE0": 0.37, "r²SCAN": 0.38, "PBEsol": 0.302}, "spin_in_its_sphere_in_HSE06": {"s": 0.056, "p": 0.148}, "isotropic_a_MHz": {"HSE06": 271, "DD-PBE0": 273, "r²SCAN": 302, "PBEsol": 202}, "core's_part_of_a_in_HSE06_MHz": -19.4, "axial_b_MHz": {"HSE06": 20.2, "DD-PBE0": 20.3, "r²SCAN": 21.7, "PBEsol": 16.4}, "principal_values_in_HSE06_MHz": [311, 251, 251], "axis_of_b_in_HSE06": "0.00 0.74 0.67", "quadrupole_coupling_eQVzz/h_MHz": {"HSE06": 3.26, "DD-PBE0": 3.28, "r²SCAN": 3.25, "PBEsol": 2.85}, "η_in_HSE06": 0.68}, {"nucleus": "¹¹B", "count": 2, "place_Å": "-1.11 0.71 -0.11", "from_the_nearest_atom_with_the_most_spin_Å": 2.42, "neighbours": "2 N at 1.46 to 1.48 Å", "spin_on_each_atom": {"HSE06": 0.181, "DD-PBE0": 0.18, "r²SCAN": 0.179, "PBEsol": 0.188}, "spin_in_its_sphere_in_HSE06": {"s": 0.012, "p": 0.066}, "isotropic_a_MHz": {"HSE06": 47.3, "DD-PBE0": 47.5, "r²SCAN": 57.6, "PBEsol": 42.9}, "core's_part_of_a_in_HSE06_MHz": -11.3, "axial_b_MHz": {"HSE06": 11.6, "DD-PBE0": 11.5, "r²SCAN": 12.4, "PBEsol": 11.2}, "principal_values_in_HSE06_MHz": [70.4, 37.6, 33.8], "axis_of_b_in_HSE06": "-0.46 0.11 0.88", "quadrupole_coupling_eQVzz/h_MHz": {"HSE06": 2.74, "DD-PBE0": 2.77, "r²SCAN": 2.7, "PBEsol": 2.37}, "η_in_HSE06": 0.74}, {"nucleus": "¹⁴N", "count": 2, "place_Å": "1.22 -2.13 0.09", "from_the_nearest_atom_with_the_most_spin_Å": 1.44, "neighbours": "3 B at 1.44 to 1.46 Å", "spin_on_each_atom": {"HSE06": 0.01, "DD-PBE0": 0.01, "r²SCAN": 0.008, "PBEsol": 0.01}, "spin_in_its_sphere_in_HSE06": {"s": 0.002, "p": 0.001}, "isotropic_a_MHz": {"HSE06": 5.34, "DD-PBE0": 5.37, "r²SCAN": 6.13, "PBEsol": 3.45}, "core's_part_of_a_in_HSE06_MHz": -0.01, "axial_b_MHz": {"HSE06": 0.84, "DD-PBE0": 0.85, "r²SCAN": 0.89, "PBEsol": 0.67}, "principal_values_in_HSE06_MHz": [7.02, 4.79, 4.21], "axis_of_b_in_HSE06": "-0.46 0.72 0.52", "quadrupole_coupling_eQVzz/h_MHz": {"HSE06": 0.58, "DD-PBE0": 0.59, "r²SCAN": 0.57, "PBEsol": 0.53}, "η_in_HSE06": 0.86}, {"nucleus": "¹⁴N", "count": 2, "place_Å": "-1.22 2.16 0.02", "from_the_nearest_atom_with_the_most_spin_Å": 3.78, "neighbours": "3 B at 1.43 to 1.46 Å", "spin_on_each_atom": {"HSE06": 0.012, "DD-PBE0": 0.012, "r²SCAN": 0.011, "PBEsol": 0.013}, "spin_in_its_sphere_in_HSE06": {"s": 0.001, "p": 0.004}, "isotropic_a_MHz": {"HSE06": 3.34, "DD-PBE0": 3.39, "r²SCAN": 4.06, "PBEsol": 1.85}, "core's_part_of_a_in_HSE06_MHz": -0.29, "axial_b_MHz": {"HSE06": 0.84, "DD-PBE0": 0.85, "r²SCAN": 0.88, "PBEsol": 0.76}, "principal_values_in_HSE06_MHz": [5.03, 2.67, 2.32], "axis_of_b_in_HSE06": "-0.27 0.61 0.74", "quadrupole_coupling_eQVzz/h_MHz": {"HSE06": 0.59, "DD-PBE0": 0.59, "r²SCAN": 0.57, "PBEsol": 0.5}, "η_in_HSE06": 0.56}, {"nucleus": "¹⁴N", "count": 1, "place_Å": "0.00 -1.45 3.38", "from_the_nearest_atom_with_the_most_spin_Å": 3.12, "neighbours": "3 B at 1.44 to 1.45 Å", "spin_on_each_atom": {"HSE06": 0.017, "DD-PBE0": 0.017, "r²SCAN": 0.018, "PBEsol": 0.016}, "spin_in_its_sphere_in_HSE06": {"s": 0.001, "p": 0.008}, "isotropic_a_MHz": {"HSE06": 3.26, "DD-PBE0": 3.29, "r²SCAN": 3.91, "PBEsol": 2.9}, "core's_part_of_a_in_HSE06_MHz": -0.61, "axial_b_MHz": {"HSE06": 0.77, "DD-PBE0": 0.78, "r²SCAN": 0.87, "PBEsol": 0.73}, "principal_values_in_HSE06_MHz": [4.8, 2.49, 2.48], "axis_of_b_in_HSE06": "0.00 -0.18 0.98", "quadrupole_coupling_eQVzz/h_MHz": {"HSE06": -0.1, "DD-PBE0": -0.11, "r²SCAN": -0.04, "PBEsol": 0.16}}, {"nucleus": "¹⁴N", "count": 2, "place_Å": "1.25 0.72 -3.35", "from_the_nearest_atom_with_the_most_spin_Å": 4.38, "neighbours": "3 B at 1.44 to 1.45 Å", "spin_on_each_atom": {"HSE06": 0.009, "DD-PBE0": 0.009, "r²SCAN": 0.009, "PBEsol": 0.009}, "spin_in_its_sphere_in_HSE06": {"s": 0.001, "p": 0.004}, "isotropic_a_MHz": {"HSE06": 1.58, "DD-PBE0": 1.59, "r²SCAN": 1.92, "PBEsol": 1.55}, "core's_part_of_a_in_HSE06_MHz": -0.32, "axial_b_MHz": {"HSE06": 0.43, "DD-PBE0": 0.43, "r²SCAN": 0.49, "PBEsol": 0.43}, "principal_values_in_HSE06_MHz": [2.43, 1.16, 1.15], "axis_of_b_in_HSE06": "-0.25 -0.07 0.97", "quadrupole_coupling_eQVzz/h_MHz": {"HSE06": -0.09, "DD-PBE0": -0.1, "r²SCAN": -0.03, "PBEsol": 0.15}}, {"nucleus": "¹⁴N", "count": 2, "place_Å": "2.39 0.01 -0.10", "from_the_nearest_atom_with_the_most_spin_Å": 2.81, "neighbours": "3 B at 1.44 to 1.48 Å", "spin_on_each_atom": {"HSE06": 0.004, "DD-PBE0": 0.004, "r²SCAN": 0.002, "PBEsol": 0.006}, "spin_in_its_sphere_in_HSE06": {"s": -0.001, "p": -0.002}, "isotropic_a_MHz": {"HSE06": -1.95, "DD-PBE0": -1.96, "r²SCAN": -1.69, "PBEsol": -2.04}, "core's_part_of_a_in_HSE06_MHz": 0.06, "axial_b_MHz": {"HSE06": 0.26, "DD-PBE0": 0.27, "r²SCAN": 0.22, "PBEsol": 0.3}, "principal_values_in_HSE06_MHz": [-2.37, -2.06, -1.43], "axis_of_b_in_HSE06": "-0.25 0.18 0.95", "quadrupole_coupling_eQVzz/h_MHz": {"HSE06": 0.88, "DD-PBE0": 0.89, "r²SCAN": 0.87, "PBEsol": 0.74}, "η_in_HSE06": 0.27}, {"nucleus": "¹⁴N", "count": 2, "place_Å": "-1.25 0.72 3.34", "from_the_nearest_atom_with_the_most_spin_Å": 3.94, "neighbours": "3 B at 1.44 to 1.45 Å", "spin_on_each_atom": {"HSE06": 0.005, "DD-PBE0": 0.005, "r²SCAN": 0.005, "PBEsol": 0.005}, "spin_in_its_sphere_in_HSE06": {"p": 0.002}, "isotropic_a_MHz": {"HSE06": 0.75, "DD-PBE0": 0.76, "r²SCAN": 0.84, "PBEsol": 0.75}, "core's_part_of_a_in_HSE06_MHz": -0.16, "axial_b_MHz": {"HSE06": 0.25, "DD-PBE0": 0.25, "r²SCAN": 0.28, "PBEsol": 0.25}, "principal_values_in_HSE06_MHz": [1.26, 0.52, 0.49], "axis_of_b_in_HSE06": "-0.30 0.28 0.91", "quadrupole_coupling_eQVzz/h_MHz": {"HSE06": -0.08, "DD-PBE0": -0.1, "r²SCAN": -0.02, "PBEsol": 0.15}}], "agreement_between_methods": {"about": "Each is against HSE06. The overlap is 1 − Σ|s − s′|/Σ(|s| + |s′|) over all atoms, and is 1 where their spins are the same. The counts and the mean are over the shells above that have a principal value of 5 MHz or more in HSE06, and the mean is of the changes' sizes, in the principal value whose axis lies nearest to that of HSE06's largest. DD-PBE0 has nearly HSE06's share of exact exchange in this host, so their agreement is little test.", "DD-PBE0": {"overlap_of_the_atoms'_spins": 1.0, "shells_with_the_same_sign_of_a": "4 of 4", "same_strongest_shell": true, "mean_change_in_the_largest_principal_value_percent": 1}, "r²SCAN": {"overlap_of_the_atoms'_spins": 0.98, "shells_with_the_same_sign_of_a": "4 of 4", "same_strongest_shell": true, "mean_change_in_the_largest_principal_value_percent": 14}, "PBEsol": {"overlap_of_the_atoms'_spins": 0.93, "shells_with_the_same_sign_of_a": "4 of 4", "same_strongest_shell": true, "mean_change_in_the_largest_principal_value_percent": 24}}, "host_crystal": {"space_group": "P6_3/mmc", "primitive_cell_Å": ["2.5040 0.0000 0.0000", "-1.2520 2.1685 0.0000", "0.0000 0.0000 6.6610"], "supercell_matrix": [[-2, 3, -1], [-2, 3, 1], [5, 3, -1]], "nearest_image_Å": 12.8}, "run_times": ["a rough start in PBEsol or PBEsol+U, an HSE06 relaxation, and the couplings in HSE06 and then in the three other methods, in VASP (167 atoms): 1,102 s on 16 vCPUs (Intel Xeon)."]}